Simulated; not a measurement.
{"formula": "In2WO4", "space_group": "P-3m1", "property": "core-level shift in X-ray photoemission", "of": {"line": "W 4f", "reference": "tungsten, in space group 229"}, "method": {"name": "r²SCAN without a U or spin–orbit coupling, with a core electron taken out of one atom in a supercell of 84 atoms, and the valence electrons relaxed (ΔSCF). Our own script subtracts the reference crystal's result", "program": "VASP 6.6.1, with our DFT code and pydefect 0.10.1 for a charged supercell's images", "known_error": "In our tests on 16 lines of oxides with a gap, 11 shifts were 0.4 to 1.5 eV above the measured ones, by 1.1 on average, and the others, which were Ti's and those of the narrow-gap Bi₂O₂Se, were up to 0.8 below them."}, "notes": ["The hole leaves the supercell charged. The screening part includes a correction of +0.31 eV for its periodic images, with the electrons' permittivity of 4.6 to 5.2 that our DFT code gives in r²SCAN.", "Counted from the valence band's top, as the known error's measurements of such crystals are too, a shift tells as much of that top as of the atom's charge. Counted from the Fermi level, as most spectra are, the line would lie higher by up to that top's real distance from the conduction band. The top is r²SCAN's, whose error differs between kinds of state, so a small shift between two crystals with unlike tops may be the functional's.", "A positive shift is a higher binding energy than the reference's. The initial-state part is from the level's depth in the ground state, and the screening part is positive where the hole is screened less well than in the reference. Satellites, vibrations and surfaces are left out.", "The level's depth is from the crystal's own cell, and the screening part from two runs of the supercell with the same settings, with the hole and without. There the hole's atom is a species of its own, and the others may have softer PAW files.", "The reference was calculated at its measured structure.", "The remaining notes are on the crystal's structure and ground state.", "In our tests on oxides, the gap in r²SCAN with a U missed measured ones by 0.5 eV on average, and was about as often too wide as too narrow."], "caution": "The crystal's structure or ground state is in some doubt; see the notes after the results.", "values": {"binding_energy_from_the_valence_band_top_eV": 33.56, "binding_energy_shift_eV": 2.16, "initial_state_part_eV": 0.7, "screening_part_eV": 1.46, "counted_from": "the valence band's top", "reference_counted_from": "the Fermi level"}, "structure": {"cell": {"a": 6.162, "c": 8.229}, "sites": [["In", "1a", 0, 0, 0], ["In", "1b", 0, 0, 0.5], ["In", "2d", "1/3", "2/3", 0.1839], ["W", "2d", "1/3", "2/3", 0.6731], ["O", "2d", "1/3", "2/3", 0.454], ["O", "6i", 0.1766, 0.8234, 0.7461]], "relaxed_in": "r²SCAN+U (U = 3 eV on W)", "starting_structure": "a guess, made by putting other elements into another crystal's structure, and relaxing or resizing it with learned potentials"}, "ground_state": {"method": "r²SCAN+U", "program": "our DFT code", "energy_above_hull_meV_per_atom": 228, "magnetic_order": "none"}, "notes_on_the_results": {"notes": ["The remaining notes are on the crystal's structure and ground state.", "The lowest calculated mixture of competing phases rests on the fitted energy of W, with which that metal's compounds are usually off by 0.1 eV for each of its atoms, and seldom by over 0.3. Alloys and other metal-rich compounds of W are left out in r²SCAN+U, and one of them might lower the mixture."]}, "run_times": {"this_property": ["Our DFT code, r²SCAN DFPT permittivity and Born charges with their ground state (14 atoms, 100 k-points, further k-points of its own for the field's response): 14 s on 16 vCPUs (AMD EPYC).", "pydefect, image-charge correction: 2 s on 4 vCPUs (AMD EPYC).", "Its runs, timed or not, include those on its reference."]}}